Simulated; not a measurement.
{"formula": "Pd5Ag2Sb", "space_group": "I4/mmm", "property": "orbital make-up of the electronic states", "method": {"name": "r²SCAN, with Löwdin's projections of the states", "program": "our DFT code", "known_error": "In our tests on 61 crystals, our DFT code and VASP agreed within 0.05 eV on a centre and 1 point on a share nine times in ten, but another choice of orbitals often changes a share by 10 to 60% of itself, and typically moves a centre by 0.1 eV, or by 0.3 for an early metal's d and 0.7 for a metal's p."}, "notes": ["Our DFT code projects the states on free atoms' orbitals, made orthogonal by Löwdin's method, and our own script averages over energy, so counts and shares are approximate.", "A shell's centre is the mean energy of the middle 80% of its filled states, over all its element's atoms, and its marks are the means around their 10% and 90% points. Its count includes its share of the bonds, so a formally empty shell has one too.", "Energies are from the Fermi level, and states are counted down to −12 eV, or −17 for Sb 5s and Sb 5p. A shell may have gaps between its marks, so its centre is a mean and needn't be a level. Weight in a distant band can pull a mark far out, and the centre too.", "Densities of states are of both spins, and are converged to about 5%, except beside narrow peaks and in dips. Those at the Fermi level are averaged over about 0.1 eV, so beside a steep edge they take in its tail.", "The rest of the states lies in shells that aren't named, such as most elements' outer s, or in no orbital, as between the atoms. Most metals' empty p shells aren't projected on, so their neighbours' counts and shares take in part of that weight.", "These states are calculated without spin–orbit coupling, which would split Sb 5p."], "structure": {"cell": {"a": 4.12, "c": 15.175}, "sites": [["Pd", "2a", 0, 0, 0], ["Pd", "8g", 0, 0.5, 0.1223], ["Ag", "4e", 0, 0, 0.2493], ["Sb", "2b", 0, 0, 0.5]], "relaxed_in": "r²SCAN", "starting_structure": "a calculated one from the Alexandria database"}, "values": {"filled_shells": {"Pd 4d": {"electrons_per_atom": 9.4, "centre_eV": -2.72, "lower_mark_eV": -4.9, "upper_mark_eV": -1.1}, "Ag 4d": {"electrons_per_atom": 9.8, "centre_eV": -4.45, "lower_mark_eV": -5.6, "upper_mark_eV": -2.4}, "Sb 5s": {"electrons_per_atom": 1.6, "centre_eV": -10.21, "lower_mark_eV": -11.5, "upper_mark_eV": -2.2}, "Sb 5p": {"electrons_per_atom": 3.1, "centre_eV": -4.96, "lower_mark_eV": -6.4, "upper_mark_eV": -1.4}}, "states_at_the_fermi_level_per_eV_per_atom": 0.42, "mean_states_per_eV_per_atom_in_ranges_from_the_fermi_level": {"−1.5 to 0 eV": 0.89, "−0.3 to 0 eV": 0.32, "0 to 0.3 eV": 0.42, "0 to 1.5 eV": 0.35}, "shares_at_the_fermi_level_percent": {"Pd 4d": 54, "Sb 5p": 18, "Ag 4d": 4, "Sb 5s": 2, "the rest": 23}, "states_at_the_fermi_level_per_eV_per_atom_of_its_element": {"Pd 4d": 0.37, "Ag 4d": 0.069, "Sb 5s": 0.051, "Sb 5p": 0.6}}, "ground_state": {"method": "r²SCAN", "program": "our DFT code", "energy_above_hull_meV_per_atom": 5, "magnetic_order": "none"}, "notes_on_the_results": {"notes": ["Within 1.5 eV of the Fermi level the density of states, per eV and atom and averaged over about 0.1 eV, is highest (1.96) at the lower end of that range. Within 1.5 eV of the Fermi level it is lowest (0.15) at −0.35 eV."]}, "run_times": {"this_property": ["Our DFT code, r²SCAN single point with density of states (8 atoms, 9×9×9 k-mesh, 17×17×17 k-mesh for the density of states): 25 s on 16 vCPUs (AMD EPYC)."]}}